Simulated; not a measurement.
{"formula": "Mg7Ni2In2", "space_group": "Immm", "property": "plasma frequency and Fermi velocity", "method": {"name": "r²SCAN", "program": "The DFT code and BoltzTraP2 26.3.1", "known_error": "In our tests on 28 metals, its plasma frequencies missed the measured ones by 13% in the median and were mostly too high, most of all in the magnets Fe and FeSn, at 1.7 and 2.6 times the measured."}, "notes": ["BoltzTraP2 interpolated the bands from 450 irreducible k-points. The sums over the Fermi surface are at 300 K, without spin–orbit coupling. The plasma frequency is Drude's, unscreened. All electrons are taken to have one mean free path λ, which isn't calculated. Correlations that make electrons heavier are left out."], "values": {"plasma_frequency_eV": 5.53, "rms_fermi_velocity_1e5_m_per_s": 8.46, "resistivity_times_mean_free_path_1e-16_ohm_m2": 14.2, "lowest_plasma_frequency_eV": 5.16, "highest_plasma_frequency_eV": 5.9, "resistivity_times_mean_free_path_along_best_axis_1e-16_ohm_m2": 12.5, "resistivity_times_mean_free_path_along_worst_axis_1e-16_ohm_m2": 16.3}, "structure": {"cell": {"a": 4.528, "b": 8.779, "c": 10.636}, "sites": [["Mg", "2a", 0, 0, 0], ["Mg", "4j", 0.5, 0, 0.1517], ["Mg", "8l", 0, 0.2721, 0.1429], ["Ni", "4h", 0, 0.2597, 0.5], ["In", "4i", 0, 0, 0.3562]], "relaxed_in": "r²SCAN", "starting_structure": "a calculated one from the Alexandria database"}, "ground_state": {"method": "r²SCAN", "program": "dft", "energy_above_hull_meV_per_atom": 60, "magnetic_order": "none"}, "notes_on_the_results": {"notes": ["The plasma frequency is 5.90 eV along a, 5.50 along b and 5.16 along c, with a root mean square of 5.53. On their own k-mesh, these sums have 0.31 states per eV and atom at the Fermi level.", "The resistivity times λ is 12.5 × 10⁻¹⁶ Ω m² along a, 14.2 along b and 16.3 along c, with a harmonic mean of 14.2."]}, "run_times": {"this_property": ["r²SCAN single point with band energies, 5 runs (11 atoms, 288 k-points): from 11 s (bands at 71 k-points) to 19 s (bands at 320 k-points) on 16 vCPUs (AMD EPYC), summing to 82 s.", "BoltzTraP2, band interpolation and Boltzmann transport, 3 runs (11 atoms, 6 bands): from 8 s (71 irreducible k-points) to 10 s (450 irreducible k-points) on 4 vCPUs (AMD EPYC), summing to 28 s.", "Together these used 24 vCPU-minutes."]}}